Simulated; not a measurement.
{"formula": "Ni2CrO2(BO3)", "space_group": "Pbam", "property": "altermagnetism and spin splitting", "method": {"name": "r²SCAN+U (U = 2.4 eV on Ni and 1 eV on Cr)", "program": "dft", "known_error": "Its classing of a given order agreed with a second analysis for all 137 antiferromagnets in our tests, and r²SCAN overstated the largest splitting by 40% in the one metal that we set against photoemission (Yang et al., arXiv:2405.12575)."}, "notes": ["The remaining notes are on the crystal's structure and ground state.", "In our tests on oxides, the gap in r²SCAN with a U missed measured ones by 0.5 eV on average, and was about as often too wide as too narrow.", "r²SCAN+U can choose the wrong magnetic order, or give one to a crystal that really has none."], "structure": {"cell": {"a": 9.227, "b": 12.109, "c": 2.991}, "sites": [["Ni", "2a", 0, 0, 0], ["Ni", "2d", 0, 0.5, 0.5], ["Ni", "4g", -0.0004, 0.2811, 0], ["Cr", "4h", 0.2408, 0.1138, 0.5], ["B", "4h", 0.2294, 0.8608, 0.5], ["O", "4g", 0.1099, 0.1431, 0], ["O", "4g", 0.1192, 0.577, 0], ["O", "4h", 0.1222, 0.3593, 0.5], ["O", "4h", 0.1525, 0.9591, 0.5], ["O", "4h", 0.1548, 0.762, 0.5]], "relaxed_in": "r²SCAN+U (U = 2.4 eV on Ni and 1 eV on Cr)", "starting_structure": "a calculated one from the Materials Project"}, "values": {"is_altermagnet": true, "largest_spin_moment_within_a_sphere_μB": 2.44, "wave_type": "d", "mean_splitting_in_the_top_1_eV_of_filled_states_eV": 0.009, "mean_splitting_in_the_bottom_1_eV_of_empty_states_eV": 0.003, "largest_splitting_in_those_filled_states_eV": 0.155, "is_clearly_below_other_sorts_of_order": true, "best_other_order_less_best_altermagnet_meV_per_magnetic_atom": 2.9}, "ground_state": {"method": "r²SCAN+U", "program": "dft", "energy_above_hull_meV_per_atom": 0, "magnetic_order": "antiferromagnetic"}, "notes_on_the_results": {"notes": ["In the calculated order, spins are parallel out to 2.99 Å, and opposed in all of the Cr–Ni1 pairs at 3.01 Å and in none of the Ni2–Ni3 pairs at 3.04 Å. An element's sites are numbered as they come in the structure. The real crystal's pattern can be another.", "It is an altermagnet, of d-wave type. No translation or inversion takes one spin's atoms to the other's, but a twofold screw rotation does. So the two spins' bands are split, with a sign that changes across two surfaces through Γ. Of the orders that were searched, the best that isn't an altermagnet lies 2.9 meV per Ni or Cr atom higher. That compares the best order of each sort on the structure and k-points of the search's rougher runs, and so leaves out what each gains by relaxing. An order that alternates from cell to cell is no altermagnet. For each of the 7 distinct ways to double the cell, the one that is most like this order was also run, with no atom moved from this order's own relaxed structure. The lowest of those, which alternates across the (010) planes, lies 5 meV per Ni or Cr atom higher. The energy that is given for the best other order counts the lowest of the doubled cells too.", "The splittings leave out spin–orbit coupling, and are between each band and the same band of the other spin at its k-point. A mean splitting is over a mesh of 251 k-points that is skewed to keep off the planes where symmetry allows no splitting. The largest splitting found in the top 1 eV of the filled states is 0.16 eV, between −0.88 and −0.73 eV from the valence top, at a point near k = (0.25, 0.31, 0.3). Bands are paired in order of energy, which understates a splitting where they cross. Here k is in the reciprocal axes of the conventional cell."]}, "run_times": {"this_property": ["r²SCAN+U single point with band energies (36 atoms, 108 k-points, bands at 125 k-points, spin-polarised): 74 s on 16 vCPUs (AMD EPYC).", "r²SCAN+U single point, 8 runs (spin-polarised): from 35 s (36 atoms, 80 k-points) to 92 s (72 atoms, 40 k-points) on 16 vCPUs (AMD EPYC), summing to 8.8 min.", "Together these used 2.7 vCPU-hours."]}}